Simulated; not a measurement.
{"formula": "Y4Rh9Ge5", "space_group": "R-3m", "property": "Bader charges", "method": {"name": "r²SCAN, with Bader's analysis of the density", "program": "our DFT code", "known_error": "In our tests on over 100 crystals, our DFT code's and VASP's mean charges of an element differed by 0.01 e in the median, and by about 0.3 e at most, in perchlorates, where our DFT code's match a calculation with all the electrons."}, "notes": ["Sites are numbered by element in the order of the structure's list, and are given only where an element's atoms differ by 0.05 e or more.", "A Bader charge is not an oxidation state: in a salt it's usually smaller, and in an alloy it also counts how the atoms share the space.", "Our own script averages the atoms' charges, and gives any maximum of the density on a bond between two like atoms of a non-metal or metalloid to those atoms.", "Electrons between the atoms, as in an electride, count as an atom's unless the density has a maximum there."], "structure": {"cell": {"a": 5.537, "c": 34.576}, "sites": [["Y", "6c", 0, 0, 0.3522], ["Y", "6c", 0, 0, 0.4497], ["Rh", "9d", 0.5, 0, 0.5], ["Rh", "18h", 0.1655, 0.8345, 0.7236], ["Ge", "3a", 0, 0, 0], ["Ge", "6c", 0, 0, 0.1112], ["Ge", "6c", 0, 0, 0.222]], "relaxed_in": "r²SCAN", "starting_structure": "a calculated one from the Materials Cloud three-dimensional crystals database, as copied in the data set Massive Atomic Diversity"}, "values": {"mean_charges_e": {"Y": 1.74, "Rh": -0.83, "Ge": 0.1}, "charges_of_unlike_sites_e": {"Y1": 1.68, "Y2": 1.79, "Rh1": -0.75, "Rh2": -0.87, "Ge1": -0.1, "Ge2": 0.17, "Ge3": 0.13}, "mean_basin_volumes_Å3": {"Y": 15.2, "Rh": 19.1, "Ge": 14.6}}, "ground_state": {"method": "r²SCAN", "program": "our DFT code", "energy_above_hull_meV_per_atom": 13, "magnetic_order": "none"}, "run_times": {"this_property": ["Our DFT code, r²SCAN single point with Bader charges (18 atoms, 392 k-points): 14 s on 16 vCPUs (AMD EPYC)."]}}